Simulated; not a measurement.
{"material": "Ti₃Ga on InP(110)", "family": "metallic compounds on III–V and II–VI semiconductors", "design": {"semiconductor": "InP", "face": "(110)", "contact": "Ti3Ga"}, "name": "Ti₃Ga on InP(110)", "semiconductor": "InP", "semiconductor_face": "(110)", "contact": "Ti3Ga", "contact_structure": "relaxed from COD 1523233", "contact_space_group": "P6_3/mmc", "spin": "none, so any magnetic order is left out", "terminating_element": null, "segregated_element": null, "method": "Periodic cells of alternating semiconductor and contact, each with two interfaces and its own orientation of the contact, which takes the strain. The learned potential PET-MAD chose each cell's endings and arrangement. Our DFT code then relaxed all but the semiconductor's middle in r²SCAN (PAW, 480 eV). A barrier joins r²SCAN's Fermi level to the bulk's HSE06 band edges through the electrostatic potential in that middle, with spin–orbit coupling in the valence edge. It and the interface energy are means of the cell's two interfaces. The interface energy is against the bulk semiconductor and the strained contact, whose strain energy is the learned potential's, at the chemical potentials given, which are in the middle of any range that is left free, and against the pure element for any added atoms. That with no reservoir has each cell at the potentials that favour it least, of those that the two crystals allow. A relaxation has settled once its forces are under 0.12 eV/Å and the next step promises under 0.03 eV, or once they are under 0.35 eV/Å and two steps have gained under 0.03 eV.", "check_against_measurements": {"summary": "This method failed its comparison with measurements on such contacts. Against 47 published barriers of cleanly laid contacts on III–V crystals, nearly all pure metals and two on an antimony-covered face, it was 0.30 eV off (root mean square), and 0.19 eV too low on average. The difference between two contacts on one crystal was 0.22 eV off, which is worse than the 0.17 eV of predicting none, though the difference between two semiconductors under one metal did beat that. These compounds, the ordered alloys and interface energies are unchecked. So these values are this method's, and aren't known to be a real contact's.", "properties": {}}, "notes": ["every interface is clean and at 0 K; the search lets the outer 3 to 4 Å of each crystal mix, which for a reactive metal can take up most or all of the contact, as that may be only 11 Å thick", "the search is short and can miss the lowest arrangement, and the barriers have no image lowering or band bending", "the k-mesh is shifted to leave out the zone's centre, so states at a band's very edge aren't sampled; a negative barrier means that the Fermi level lies in the band, and its size is rough", "VASP supplied the band edges' small steps from the k-mesh to the true extrema, and the spin–orbit shift"], "caution": "Some of these results are doubtful; see the notes after them.", "electron_barrier_eV": 0.33, "hole_barrier_eV": 1.01, "hse06_band_gap_eV": 1.34, "interface_energy_J_per_m2": -0.17, "interface_energy_with_no_reservoir_J_per_m2": -0.08, "values_are": "means over the cells", "cells_without_a_result": 0, "barrier_standard_error_eV": 0.14, "barrier_standard_error_is": "from the 0.14 eV by which such a contact's cells usually scatter", "chemical_potentials_against_the_elements_eV": {"In": -0.38, "P": -0.38, "Ti": -0.24, "Ga": -0.72}, "cells": [{"contact_face": "(10-10)", "contact_strains_percent": [-0.4, -5.7], "area_angstrom2": 98.6, "formula": "Ga24In56P57Ti75", "electron_barrier_eV": 0.33, "hole_barrier_eV": 1.01, "interface_energy_J_per_m2": -0.17, "k_mesh": [4, 2, 1], "largest_force_eV_per_angstrom": 0.113, "relaxation_settled": true, "thickest_mixed_layer_angstrom": 3.8, "contact_atoms": 99, "contact_atoms_over_3.6_angstrom_from_the_semiconductors": 55, "structure_from_the_learned_potential": {"lattice_angstrom": [[4.174, 5.904, 0.0], [-12.523, 5.904, 0.0], [1.888, 1.25, 44.479]], "species": ["Ga", "Ga", "Ti", "Ga", "Ga", "Ti", "Ti", "Ti", "Ti", "Ga", "Ti", "Ti", "Ga", "Ti", "Ga", "Ga", "P", "Ti", "Ti", "P", "Ti", "Ti", "Ti", "Ti", "P", "P", "Ti", "Ti", "Ti", "In", "In", "In", "P", "P", "In", "P", "In", "In", "P", "P", "In", "In", "P", "In", "In", "P", "P", "P", "In", "In", "In", "P", "P", "In", "P", "In", "In", "P", "In", "In", "In", "In", "P", "P", "P", "P", "In", "In", "In", "In", "P", "P", "P", "P", "In", "In", "In", "In", "P", "P", "P", "P", "In", "In", "In", "In", "P", "P", "P", "P", "In", "In", "In", "In", "P", "P", "P", "P", "In", "In", "In", "In", "P", "P", "P", "P", "P", "In", "In", "P", "In", "In", "P", "P", "In", "P", "In", "In", "P", "P", "In", "P", "P", "In", "In", "Ti", "Ti", "P", "In", "In", "P", "P", "In", "In", "Ti", "Ti", "Ti", "Ti", "P", "P", "P", "Ti", "In", "Ti", "Ti", "Ti", "In", "P", "Ga", "Ti", "Ti", "Ti", "Ga", "Ti", "Ga", "Ga", "Ti", "Ti", "Ti", "Ti", "Ga", "Ga", "Ga", "Ga", "Ti", "Ti", "Ti", "Ti", "Ti", "Ti", "Ti", "Ti", "Ti", "Ti", "Ti", "Ti", "Ti", "Ti", "Ti", "Ti", "Ga", "Ga", "Ga", "Ga", "Ti", "Ti", "Ti", "Ti", "Ti", "Ti", "Ti", "Ti", "Ga", "Ga", "Ga", "Ga", "Ti", "Ti", "Ti", "Ti", "Ti", "Ti", "Ti", "Ti", "Ti", "Ti", "Ti", "Ti", "Ti", "Ti", "Ti", "Ti"], "cartesian_positions_angstrom": [[0.019, 2.982, -18.417], [-6.273, 5.916, -18.209], [-2.519, 2.244, -18.025], [-7.244, 10.391, -18.044], [-0.978, 7.382, -17.99], [-8.821, 5.184, -17.86], [2.533, 3.699, -17.944], [-3.746, 6.631, -17.874], [-11.696, 6.941, -16.735], [2.343, 6.159, -16.649], [-0.124, 5.057, -16.616], [-6.479, 8.209, -16.511], [-2.753, 4.276, -16.547], [-5.452, 3.86, -16.464], [-9.095, 7.338, -16.438], [-3.947, 9.073, -16.381], [-4.981, 6.294, -15.653], [-8.732, 10.028, -15.586], [-2.487, 6.785, -15.54], [1.444, 3.433, -15.518], [0.385, 7.744, -15.376], [-6.032, 10.782, -15.265], [-7.309, 5.676, -15.268], [-0.82, 2.484, -15.146], [-12.258, 6.159, -14.434], [-0.713, 5.786, -14.313], [1.732, 5.732, -13.996], [-4.846, 8.007, -13.901], [-10.412, 7.641, -13.903], [-3.722, 4.502, -13.854], [-7.556, 8.323, -13.821], [-2.063, 8.864, -13.71], [-8.508, 4.504, -13.443], [-2.377, 2.251, -13.359], [-9.442, 9.946, -12.163], [-6.144, 7.425, -11.656], [0.096, 5.886, -11.622], [-3.953, 5.938, -11.434], [-10.652, 7.468, -11.45], [-1.931, 7.548, -11.438], [-0.898, 1.11, -11.429], [-8.409, 5.989, -11.37], [-8.373, 10.276, -9.602], [-6.246, 8.859, -9.48], [-1.976, 2.884, -9.418], [-4.051, 4.434, -9.385], [0.014, 4.515, -9.396], [-8.34, 4.465, -9.344], [-6.204, 3.055, -9.353], [2.041, 2.955, -9.231], [-8.383, 11.731, -7.379], [-6.239, 7.4, -7.354], [-2.074, 7.423, -7.309], [-4.139, 5.926, -7.289], [-2.071, 1.463, -7.292], [-0.008, 5.935, -7.278], [-8.325, 5.927, -7.266], [-10.468, 7.308, -7.255], [-6.262, 8.855, -5.218], [-6.262, 2.952, -5.218], [-10.436, 8.855, -5.218], [-2.087, 2.952, -5.218], [-8.349, 4.428, -5.218], [-4.174, 4.428, -5.218], [-8.349, 10.331, -5.218], [0.0, 4.428, -5.218], [-8.349, 5.904, -3.131], [-4.174, 5.904, -3.131], [-12.524, 5.904, -3.131], [0.0, 5.904, -3.131], [-6.262, 7.38, -3.131], [-2.087, 7.38, -3.131], [-10.436, 7.38, -3.131], [-2.087, 1.476, -3.131], [-6.262, 8.855, -1.044], [-6.262, 2.952, -1.044], [-10.436, 8.855, -1.044], [-2.087, 2.952, -1.044], [-8.349, 4.428, -1.044], [-4.174, 4.428, -1.044], [-8.349, 10.331, -1.044], [0.0, 4.428, -1.044], [-8.349, 5.904, 1.044], [-4.174, 5.904, 1.044], [-12.524, 5.904, 1.044], [0.0, 5.904, 1.044], [-6.262, 7.38, 1.044], [-2.087, 7.38, 1.044], [-10.436, 7.38, 1.044], [-2.087, 1.476, 1.044], [-6.262, 8.855, 3.131], [-6.262, 2.952, 3.131], [-10.436, 8.855, 3.131], [-2.087, 2.952, 3.131], [-8.349, 4.428, 3.131], [-4.174, 4.428, 3.131], [-8.349, 10.331, 3.131], [0.0, 4.428, 3.131], [-8.349, 5.904, 5.218], [-4.174, 5.904, 5.218], [-12.524, 5.904, 5.218], [0.0, 5.904, 5.218], [-6.262, 7.38, 5.218], [-2.087, 7.38, 5.218], [-10.436, 7.38, 5.218], [-2.087, 1.476, 5.218], [-8.372, 10.247, 7.196], [-6.236, 8.867, 7.245], [-6.257, 2.994, 7.292], [-8.363, 4.441, 7.284], [-2.104, 2.928, 7.353], [-10.473, 8.803, 7.35], [-0.015, 4.425, 7.363], [-4.138, 4.471, 7.4], [-8.294, 11.752, 9.189], [-6.308, 7.273, 9.195], [-0.123, 6.058, 9.316], [-8.403, 5.807, 9.447], [-2.088, 7.646, 9.491], [-10.476, 7.397, 9.49], [-4.108, 6.007, 9.537], [-2.026, 1.419, 9.551], [-8.548, 10.008, 11.075], [-4.524, 3.125, 11.196], [-6.35, 8.543, 11.35], [-10.453, 8.482, 11.761], [2.006, 5.482, 11.888], [-0.368, 5.867, 11.966], [-8.393, 4.492, 11.957], [-1.05, 2.221, 11.989], [-4.195, 5.806, 12.301], [-9.694, 6.667, 13.037], [-7.698, 11.099, 13.261], [-6.718, 6.42, 13.328], [-4.225, 7.9, 13.479], [0.298, 7.548, 13.688], [-0.03, 4.248, 13.707], [-2.158, 6.073, 13.721], [-1.896, 8.603, 13.703], [2.331, 3.879, 13.811], [-2.404, 3.618, 14.041], [-4.666, 4.62, 14.493], [-1.459, 0.816, 14.712], [-11.256, 7.633, 14.838], [-8.733, 8.092, 14.857], [-7.565, 4.211, 14.927], [-6.164, 9.242, 14.954], [-0.414, 5.923, 15.482], [-4.126, 7.083, 16.013], [-1.643, 7.95, 16.129], [-8.069, 10.913, 16.216], [-0.805, 3.534, 16.206], [-9.512, 5.775, 16.198], [-6.708, 6.476, 16.204], [1.889, 4.054, 16.194], [-3.369, 2.886, 16.268], [1.302, 6.425, 17.302], [-4.817, 9.359, 17.501], [-10.089, 7.865, 17.547], [-3.85, 5.04, 17.562], [-6.416, 4.218, 17.741], [-7.478, 8.641, 17.754], [-0.191, 1.275, 17.78], [-1.25, 5.72, 17.919], [-8.226, 6.06, 18.683], [3.178, 4.605, 18.638], [-2.029, 3.149, 18.658], [-3.008, 7.586, 18.688], [-5.599, 6.813, 18.709], [-10.864, 5.302, 18.701], [0.597, 3.825, 18.708], [-4.568, 2.375, 18.762], [-7.783, 3.847, 20.229], [-8.821, 8.286, 20.243], [-1.546, 0.9, 20.236], [-2.6, 5.345, 20.29], [-5.166, 4.575, 20.263], [-6.181, 8.987, 20.241], [1.101, 1.62, 20.276], [0.065, 6.042, 20.29], [-6.986, 6.42, 21.201], [-8.018, 10.855, 21.159], [-0.752, 3.477, 21.185], [-1.777, 7.91, 21.228], [-4.391, 7.166, 21.402], [-9.59, 5.668, 21.356], [1.881, 4.217, 21.312], [-3.357, 2.749, 21.392], [-6.467, 4.209, 22.746], [-7.486, 8.635, 22.706], [-0.2, 1.26, 22.692], [-1.266, 5.704, 22.74], [-3.875, 4.958, 22.938], [-4.895, 9.371, 22.916], [-10.103, 7.897, 22.849], [1.351, 6.442, 22.871], [-5.739, 6.802, 23.891], [-10.917, 5.321, 23.849], [0.547, 3.863, 23.729], [-4.657, 2.398, 23.905], [-3.071, 7.514, 23.864], [-8.313, 6.035, 23.828], [3.212, 4.578, 23.702], [-2.045, 3.092, 23.84], [-5.071, 4.603, 25.524], [-6.104, 9.095, 25.508], [1.213, 1.656, 25.34], [0.114, 6.135, 25.403], [-2.478, 5.309, 25.422], [-7.667, 3.876, 25.375], [-8.66, 8.301, 25.298], [-1.415, 0.911, 25.32]]}, "structure_relaxed_in_r2scan": {"lattice_angstrom": [[4.174, 5.904, 0.0], [-12.523, 5.904, 0.0], [1.827, 1.231, 44.477]], "species": ["Ga", "Ga", "Ti", "Ga", "Ga", "Ti", "Ti", "Ti", "Ti", "Ga", "Ti", "Ti", "Ga", "Ti", "Ga", "Ga", "P", "Ti", "Ti", "P", "Ti", "Ti", "Ti", "Ti", "P", "P", "Ti", "Ti", "Ti", "In", "In", "In", "P", "P", "In", "P", "In", "In", "P", "P", "In", "In", "P", "In", "In", "P", "P", "P", "In", "In", "In", "P", "P", "In", "P", "In", "In", "P", "In", "In", "In", "In", "P", "P", "P", "P", "In", "In", "In", "In", "P", "P", "P", "P", "In", "In", "In", "In", "P", "P", "P", "P", "In", "In", "In", "In", "P", "P", "P", "P", "In", "In", "In", "In", "P", "P", "P", "P", "In", "In", "In", "In", "P", "P", "P", "P", "P", "In", "In", "P", "In", "In", "P", "P", "In", "P", "In", "In", "P", "P", "In", "P", "P", "In", "In", "Ti", "Ti", "P", "In", "In", "P", "P", "In", "In", "Ti", "Ti", "Ti", "Ti", "P", "P", "P", "Ti", "In", "Ti", "Ti", "Ti", "In", "P", "Ga", "Ti", "Ti", "Ti", "Ga", "Ti", "Ga", "Ga", "Ti", "Ti", "Ti", "Ti", "Ga", "Ga", "Ga", "Ga", "Ti", "Ti", "Ti", "Ti", "Ti", "Ti", "Ti", "Ti", "Ti", "Ti", "Ti", "Ti", "Ti", "Ti", "Ti", "Ti", "Ga", "Ga", "Ga", "Ga", "Ti", "Ti", "Ti", "Ti", "Ti", "Ti", "Ti", "Ti", "Ga", "Ga", "Ga", "Ga", "Ti", "Ti", "Ti", "Ti", "Ti", "Ti", "Ti", "Ti", "Ti", "Ti", "Ti", "Ti", "Ti", "Ti", "Ti", "Ti"], "cartesian_positions_angstrom": [[0.078, 3.004, -18.429], [-6.23, 5.94, -18.224], [-2.432, 2.288, -18.024], [-7.196, 10.414, -18.077], [-0.948, 7.412, -18.028], [-8.765, 5.201, -17.817], [2.56, 3.695, -17.938], [-3.697, 6.628, -17.901], [-11.685, 6.927, -16.745], [2.338, 6.176, -16.641], [-0.133, 5.074, -16.62], [-6.528, 8.238, -16.522], [-2.779, 4.301, -16.537], [-5.497, 3.868, -16.471], [-9.084, 7.348, -16.388], [-3.965, 9.051, -16.37], [-4.943, 6.378, -15.739], [-8.642, 10.076, -15.654], [-2.394, 6.803, -15.575], [1.506, 3.453, -15.578], [0.423, 7.759, -15.43], [-6.01, 10.766, -15.261], [-7.294, 5.662, -15.175], [-0.769, 2.477, -15.087], [-12.238, 6.196, -14.418], [-0.674, 5.747, -14.335], [1.787, 5.686, -13.976], [-4.837, 7.869, -13.775], [-10.366, 7.744, -13.861], [-3.806, 4.561, -13.878], [-7.534, 8.331, -13.802], [-2.084, 8.891, -13.731], [-8.549, 4.401, -13.419], [-2.475, 2.281, -13.38], [-9.404, 9.962, -12.104], [-6.204, 7.391, -11.58], [0.073, 5.951, -11.625], [-4.037, 5.903, -11.402], [-10.691, 7.461, -11.44], [-2.019, 7.545, -11.482], [-0.924, 1.109, -11.476], [-8.455, 5.989, -11.406], [-8.401, 10.261, -9.56], [-6.266, 8.857, -9.448], [-1.989, 2.847, -9.468], [-4.072, 4.397, -9.372], [-0.011, 4.523, -9.42], [-8.372, 4.468, -9.352], [-6.243, 3.043, -9.377], [2.009, 2.948, -9.228], [-8.417, 11.733, -7.38], [-6.246, 7.389, -7.333], [-2.087, 7.422, -7.314], [-4.147, 5.914, -7.302], [-2.086, 1.48, -7.288], [-0.012, 5.935, -7.298], [-8.342, 5.927, -7.277], [-10.494, 7.304, -7.248], [-6.262, 8.855, -5.218], [-6.262, 2.952, -5.218], [-10.436, 8.855, -5.218], [-2.087, 2.952, -5.218], [-8.349, 4.428, -5.218], [-4.174, 4.428, -5.218], [-8.349, 10.331, -5.218], [0.0, 4.428, -5.218], [-8.349, 5.904, -3.131], [-4.174, 5.904, -3.131], [-12.524, 5.904, -3.131], [0.0, 5.904, -3.131], [-6.262, 7.38, -3.131], [-2.087, 7.38, -3.131], [-10.436, 7.38, -3.131], [-2.087, 1.476, -3.131], [-6.262, 8.855, -1.044], [-6.262, 2.952, -1.044], [-10.436, 8.855, -1.044], [-2.087, 2.952, -1.044], [-8.349, 4.428, -1.044], [-4.174, 4.428, -1.044], [-8.349, 10.331, -1.044], [0.0, 4.428, -1.044], [-8.349, 5.904, 1.044], [-4.174, 5.904, 1.044], [-12.524, 5.904, 1.044], [0.0, 5.904, 1.044], [-6.262, 7.38, 1.044], [-2.087, 7.38, 1.044], [-10.436, 7.38, 1.044], [-2.087, 1.476, 1.044], [-6.262, 8.855, 3.131], [-6.262, 2.952, 3.131], [-10.436, 8.855, 3.131], [-2.087, 2.952, 3.131], [-8.349, 4.428, 3.131], [-4.174, 4.428, 3.131], [-8.349, 10.331, 3.131], [0.0, 4.428, 3.131], [-8.349, 5.904, 5.218], [-4.174, 5.904, 5.218], [-12.524, 5.904, 5.218], [0.0, 5.904, 5.218], [-6.262, 7.38, 5.218], [-2.087, 7.38, 5.218], [-10.436, 7.38, 5.218], [-2.087, 1.476, 5.218], [-8.349, 10.23, 7.178], [-6.215, 8.843, 7.262], [-6.256, 2.973, 7.309], [-8.358, 4.439, 7.294], [-2.096, 2.944, 7.344], [-10.458, 8.805, 7.351], [-0.002, 4.43, 7.363], [-4.146, 4.455, 7.371], [-8.26, 11.738, 9.169], [-6.303, 7.219, 9.192], [-0.111, 6.047, 9.345], [-8.418, 5.776, 9.491], [-2.096, 7.632, 9.514], [-10.473, 7.412, 9.489], [-4.093, 5.958, 9.547], [-1.999, 1.396, 9.521], [-8.494, 10.031, 11.069], [-4.506, 3.134, 11.202], [-6.334, 8.48, 11.356], [-10.478, 8.582, 11.708], [2.022, 5.502, 11.918], [-0.388, 5.864, 11.988], [-8.486, 4.524, 12.049], [-1.072, 2.317, 11.82], [-4.174, 5.804, 12.361], [-9.781, 6.756, 13.011], [-7.708, 11.112, 13.282], [-6.754, 6.382, 13.37], [-4.272, 7.9, 13.504], [0.23, 7.55, 13.709], [-0.098, 4.18, 13.662], [-2.181, 6.056, 13.813], [-1.95, 8.597, 13.741], [2.289, 3.908, 13.81], [-2.455, 3.584, 14.074], [-4.687, 4.642, 14.545], [-1.446, 0.915, 14.629], [-11.275, 7.694, 14.811], [-8.755, 8.122, 14.868], [-7.556, 4.187, 14.982], [-6.189, 9.268, 14.977], [-0.305, 5.863, 15.476], [-4.158, 7.147, 16.042], [-1.646, 7.88, 16.167], [-8.092, 10.99, 16.236], [-0.806, 3.513, 16.22], [-9.517, 5.795, 16.148], [-6.741, 6.542, 16.226], [1.898, 4.077, 16.199], [-3.39, 2.887, 16.295], [1.332, 6.44, 17.286], [-4.851, 9.412, 17.499], [-10.096, 7.873, 17.528], [-3.8, 5.08, 17.529], [-6.381, 4.23, 17.704], [-7.502, 8.678, 17.776], [-0.191, 1.303, 17.842], [-1.224, 5.728, 17.957], [-8.211, 6.09, 18.661], [3.17, 4.641, 18.664], [-2.047, 3.178, 18.697], [-3.013, 7.621, 18.701], [-5.593, 6.829, 18.679], [-10.859, 5.302, 18.712], [0.609, 3.838, 18.735], [-4.572, 2.371, 18.761], [-7.749, 3.902, 20.25], [-8.795, 8.313, 20.248], [-1.536, 0.933, 20.285], [-2.563, 5.39, 20.34], [-5.125, 4.602, 20.245], [-6.153, 9.009, 20.247], [1.127, 1.634, 20.285], [0.114, 6.061, 20.316], [-6.961, 6.446, 21.184], [-8.001, 10.874, 21.158], [-0.724, 3.505, 21.182], [-1.755, 7.938, 21.211], [-4.358, 7.194, 21.384], [-9.563, 5.689, 21.349], [1.903, 4.229, 21.322], [-3.338, 2.778, 21.4], [-6.444, 4.24, 22.744], [-7.471, 8.655, 22.716], [-0.18, 1.283, 22.706], [-1.236, 5.72, 22.766], [-3.862, 4.986, 22.945], [-4.874, 9.396, 22.924], [-10.084, 7.91, 22.869], [1.371, 6.462, 22.897], [-5.704, 6.849, 23.854], [-10.899, 5.359, 23.81], [0.582, 3.889, 23.72], [-4.645, 2.423, 23.88], [-3.041, 7.517, 23.856], [-8.265, 6.047, 23.838], [3.252, 4.601, 23.711], [-2.01, 3.114, 23.821], [-5.132, 4.615, 25.473], [-6.153, 9.112, 25.462], [1.182, 1.654, 25.358], [0.092, 6.139, 25.391], [-2.506, 5.285, 25.443], [-7.711, 3.86, 25.383], [-8.697, 8.29, 25.323], [-1.429, 0.916, 25.347]]}}], "notes_on_the_results": {"notes": ["in its cell the two crystals have mixed, so the interface isn't abrupt: the barrier there is that of the mixed layer found, and not of the contact's own crystal and face, and the interface energy includes the heat of that reaction, as far as this thin cell and short search let it go", "the search could add or remove atoms at the chemical potentials given, as if from a reservoir, and the interface energy includes what that gained; had the two crystals been their only source, with pure elements left over, the same cells would give −0.08 J/m², or less if those elements reacted in turn"]}, "run_times": ["structure search with the learned potential PET-MAD (212 atoms): 1,545 s on 16 vCPUs (AMD EPYC).", "r²SCAN relaxation in our DFT code (212 atoms): 376 s on 60 vCPUs (Intel Xeon).", "r²SCAN single point in our DFT code (212 atoms): 700 s on 60 vCPUs (Intel Xeon)."]}